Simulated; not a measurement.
{"formula": "PbSe", "space_group": "Fm-3m", "property": "a dopant's or impurity's charge states, levels and formation energy", "of": {"defect": "interstitial B"}, "series": ["Guests between the atoms in PbSe (Fm-3m)", "B between the atoms in different crystals"], "results": {"r²SCAN+rVV10": {"method": {"name": "r²SCAN+rVV10 supercell at one k-point, searched from several starting structures in PBEsol, corrected for its size, and set against HSE06's band edges, with the energies of the states that are stable or nearly so from a larger supercell of 128 atoms at four k-points", "program": "VASP 6.6.1 for the supercells and the alignment of the band edges, and our DFT code for the host's permittivities, gap in HSE06 and competing phases, with our own scripts for the search, the relaxations and the size correction", "known_error": "As it's run here, against 10 measured levels of interstitials (all in Si or Ge), this method was 0.08 eV off on average, or 7% of the gap (18% at worst), where guessing mid-gap is 27% off. Any that it didn't find in the gap (2) count as at its edge. That passed our mark. For impurities of all sorts it missed our pass mark in Ge, since it lacked over a fifth of the levels and it often mistook the change from one guest to another: 29 levels were 24% of the gap off on average, and mostly too high. The tests of the method as it's run here weren't blind: the calculation, and our rules for which values count, were refined after results on those cases had been seen, though nothing was fitted to them. Formation energies were checked only for 8 interstitial 3d metals in Si, and were 0.43 eV (16%) from measured ones on average, and mostly too low.", "formation_energies": "They are VASP's, all lowered by 0.03 eV, which is our DFT code's difference from it on single points at a charge of +3, each with its own elements. That is because VASP's PAW files here are lighter."}, "values": {"host_band_gap_in_HSE06_eV": 0.72, "stable_charges": [3, 1, 0], "further_charges_may_be_stable": true, "transition_levels": [{"charges": "+3/+1", "above_valence_band_eV": 0.58, "below_conduction_band_eV": 0.14}, {"charges": "+1/0", "rests_on": "a hydrogen-like model with r²SCAN's band mass", "above_valence_band_eV": 0.72, "below_conduction_band_eV": 0.0, "kind": "shallow donor"}], "formation_energy_with_fermi_level_at_valence_band_top_eV": {"+3": 1.54, "+2": 2.12, "+1": 2.7, "0": 3.42}, "formation_energy_with_fermi_level_in_mid_gap_eV": 2.62, "growth_for_these_energies": {"favours_the_defect": "most", "chemical_potentials_from_elements_at_0_K_eV": {"B": 0.0}, "in_equilibrium_with": ["elemental B"]}}, "bader_charges": {"method": "Bader's partition of r²SCAN+rVV10's density in our DFT code, on VASP's structures and spins, in units of e. They are usually much smaller than formal charges.", "by_the_cell's_charge": {"+3": {"guest": 0.66, "nearest_neighbours": [{"element": "Se", "count": 4, "mean_charge": -0.8, "in_the_perfect_crystal": -0.96}]}, "+1": {"guest": 0.52, "nearest_neighbours": [{"element": "Pb", "count": 1, "mean_charge": 0.66, "in_the_perfect_crystal": 0.96}, {"element": "Se", "count": 3, "mean_charge": -0.82, "in_the_perfect_crystal": -0.96}]}}}, "second_code": {"method": "Our DFT code repeated the stable states in r²SCAN+rVV10 as single points on VASP's structures and spins, with its own PAW files and its own energies of the elements. It then searched each for a lower electronic state, with the spin free and the atoms held. The structures, the band edges, any change in a larger supercell and any hydrogen-like estimate are taken from the first calculation, so those aren't checked.", "levels_above_valence_band": {"(+3/+1)": {"VASP_eV": 0.58, "dft_eV": 0.58, "difference_as_percent_of_the_gap": 0.7}}, "formation_energy_from_the_elements_in_mid_gap": {"VASP_eV": 2.65, "dft_eV": 2.62, "difference_as_percent": -1.1}, "search_by_charge": {"+3": "It found no state more than 0.05 eV lower.", "+1": "It found no state more than 0.05 eV lower."}}}, "HSE06": {"method": {"name": "HSE06 supercell at one k-point, with the atoms relaxed from where r²SCAN+rVV10 left them after a search in PBEsol, and corrected for its size, with r²SCAN+rVV10's changes of energy in a larger supercell of 128 atoms at four k-points", "program": "Our DFT code, after the semilocal runs in VASP 6.6.1, with our own scripts for the search, the relaxations and the size correction", "known_error": "As it's run here, against 9 measured levels of interstitials (all in Si or Ge), this method was 0.13 eV off on average, or 12% of the gap (28% at worst), where guessing mid-gap is 26% off. Any that it didn't find in the gap (2) count as at its edge. That missed our pass mark, since it lacked over a fifth of the levels. It gave no value for 1 more. For impurities of all sorts it missed our pass mark in Ge, since it lacked over a fifth of the levels and it often mistook the change from one guest to another: 30 levels were 24% of the gap off on average, and mostly too high. The tests of the method as it's run here weren't blind: the calculation, and our rules for which values count, were refined after results on those cases had been seen, though nothing was fitted to them."}, "values": {"host_band_gap_eV": 0.72, "stable_charges": [3, 1, 0], "further_charges_may_be_stable": true, "transition_levels": [{"charges": "+3/+1", "above_valence_band_eV": 0.66, "below_conduction_band_eV": 0.06}, {"charges": "+1/0", "rests_on": "a hydrogen-like model with r²SCAN's band mass", "above_valence_band_eV": 0.72, "below_conduction_band_eV": 0.0, "kind": "shallow donor"}]}}, "DD-RSH-CAM": {"method": {"name": "DD-RSH-CAM supercell at one k-point, with the atoms relaxed from where r²SCAN+rVV10 left them after a search in PBEsol, and corrected for its size, with r²SCAN+rVV10's changes of energy in a larger supercell of 128 atoms at four k-points", "program": "Our DFT code, after the semilocal runs in VASP 6.6.1, with our own scripts for the search, the relaxations and the size correction", "known_error": "As it's run here, against 9 measured levels of interstitials (all in Si or Ge), this method was 0.23 eV off on average, or 20% of the gap (54% at worst), and mostly too high, where guessing mid-gap is 26% off. Any that it didn't find in the gap (2) count as at its edge. That missed our pass mark, since it lacked over a fifth of the levels. It gave no value for 1 more. For impurities of all sorts it missed our pass mark in Ge, since it lacked over a fifth of the levels and it often mistook the change from one guest to another: 30 levels were 23% of the gap off on average, and mostly too high. The tests of the method as it's run here weren't blind: the calculation, and our rules for which values count, were refined after results on those cases had been seen, though nothing was fitted to them."}, "values": {"host_band_gap_eV": 0.54, "stable_charges": [3, 1, 0], "further_charges_may_be_stable": true, "transition_levels": [{"charges": "+3/+1", "above_valence_band_eV": 0.49, "below_conduction_band_eV": 0.04}, {"charges": "+1/0", "rests_on": "a hydrogen-like model with r²SCAN's band mass", "above_valence_band_eV": 0.54, "below_conduction_band_eV": 0.0, "kind": "shallow donor"}]}}}, "agreement": "The functionals r²SCAN+rVV10, HSE06 and DD-RSH-CAM agree that this defect can turn positive (a donor level), and that it is stable at a charge of +3, +1 and 0. A level counts here however deep it is, and needn't dope the crystal. Further charges may be stable in each. Of the levels that can be compared, (+3/+1) differs most: r²SCAN+rVV10, HSE06 and DD-RSH-CAM put it 81%, 92% and 91% of the way up their gaps, and differ by 11% of the gap. These results aren't independent: the hybrids start from r²SCAN+rVV10's structures and spins, or from each other's, and try no other charge, and r²SCAN+rVV10 takes HSE06's band edges.", "formation_energy_from_the_elements_in_mid_gap": {"about": "The guest comes from its element at 0 K, and any atom that it replaces returns to its own, so no compound limits their chemical potentials. The Fermi level is in the middle of HSE06's gap, and each method has its own lowest charge there. The elements have r²SCAN's structures and magnetic orders in each method, but for weak moments and moves worth under 0.05 eV, and any change that r²SCAN found in a larger supercell is added in each. Unless it's noted otherwise, the r²SCAN and rev-vdW-DF2 values are VASP's, shifted by our DFT code's difference from it on single points in r²SCAN. The HSE06 value comes from the same code and supercells as its levels, with no dispersion forces. The rev-vdW-DF2 value comes from single points in VASP on r²SCAN's structures and spins, at each charge within 0.5 eV of the lowest in r²SCAN. HSE06's and rev-vdW-DF2's formation energies haven't been checked against measurements.", "r²SCAN+rVV10": {"program": "VASP, shifted towards our DFT code", "charge": 3, "energy_eV": 2.62}, "HSE06": {"program": "our DFT code", "charge": 3, "energy_eV": 2.42, "by_charge_with_fermi_level_at_valence_band_top_eV": {"+3": 1.34, "+1": 2.65}}, "rev-vdW-DF2": {"program": "VASP, shifted towards our DFT code", "charge": 3, "energy_eV": 2.6}, "agreement": {"on_the_sign": "they agree", "spread_eV": 0.2, "spread_as_percent_of_the_mean_size": 8}}, "explaining_quantities": {"about": "These are for the first supercell, and the charges that came out stable, except those whose energy is only an estimate. Each functional relaxes from the last one's structure, and stops once it's predicted to gain under 8 meV more (16 in r²SCAN, after its first step), so distances may be a few hundredths of an Å off its own minimum, or still the last one's. One k-point can split bonds that should be equal, by as much as 6% for a soft centre in a narrow gap, and so a splitting of that size doesn't show a real distortion. A guest's move off its site may be false too. Orbitals are Kohn–Sham ones at the supercell's one k-point, which misses the band edges, and count from that functional's own valence-band top with no correction for the cell's charge, so they aren't transition levels. The nearest atoms needn't all be bonded.", "host_band_edges_on_r²SCAN+rVV10's_structure_with_the_mean_potentials_aligned": {"r²SCAN+rVV10": {"valence_band_top_eV": 0.0, "conduction_band_bottom_eV": 0.57}, "HSE06": {"valence_band_top_eV": -0.12, "conduction_band_bottom_eV": 0.61}}, "host_static_permittivity_in_r²SCAN_principal_values": [215.4, 215.4, 215.4], "r²SCAN+rVV10": {"moments_and_shares": "within VASP's atomic spheres", "by_charge": {"+3": {"nearest_atoms_Å": {"Se": [2.12, 2.12, 2.12, 2.12]}, "largest_move_of_a_host_atom_Å": 0.58, "the_cell's_moment_μB": 0, "highest_filled_orbital": {"eV": -0.4, "percent_on_the_guest": 0}, "lowest_empty_orbital": {"eV": 0.81, "percent_on_the_guest": 2}}, "+1": {"nearest_atoms_Å": {"Se": [2.06, 2.06, 2.07], "Pb": [2.4]}, "largest_move_of_a_host_atom_Å": 1.23, "the_cell's_moment_μB": 0, "highest_filled_orbital": {"eV": 0.15, "percent_on_the_guest": 10}, "lowest_empty_orbital": {"eV": 0.92, "percent_on_the_guest": 0}}}}, "HSE06": {"moments_and_shares": "Hirshfeld's and Voronoi's, in our DFT code", "by_charge": {"+3": {"nearest_atoms_Å": {"Se": [2.1, 2.1, 2.11, 2.11]}, "largest_move_of_a_host_atom_Å": 0.59, "the_cell's_moment_μB": 0, "highest_filled_orbital": {"eV": -0.43, "percent_on_the_guest": 0}, "lowest_empty_orbital": {"eV": 1.03, "percent_on_the_guest": 1}}, "+1": {"nearest_atoms_Å": {"Se": [2.06, 2.06, 2.06], "Pb": [2.38]}, "largest_move_of_a_host_atom_Å": 1.24, "the_cell's_moment_μB": 0, "highest_filled_orbital": {"eV": 0.16, "percent_on_the_guest": 10}, "lowest_empty_orbital": {"eV": 1.11, "percent_on_the_guest": 0}}}}, "DD-RSH-CAM": {"moments_and_shares": "Hirshfeld's and Voronoi's, in our DFT code", "by_charge": {"+3": {"nearest_atoms_Å": {"Se": [2.11, 2.11, 2.11, 2.11]}, "largest_move_of_a_host_atom_Å": 0.59, "the_cell's_moment_μB": 0, "highest_filled_orbital": {"eV": -0.47, "percent_on_the_guest": 0}, "lowest_empty_orbital": {"eV": 0.84, "percent_on_the_guest": 1}}, "+1": {"nearest_atoms_Å": {"Se": [2.06, 2.06, 2.06], "Pb": [2.4]}, "largest_move_of_a_host_atom_Å": 1.23, "the_cell's_moment_μB": 0, "highest_filled_orbital": {"eV": 0.05, "percent_on_the_guest": 9}, "lowest_empty_orbital": {"eV": 0.93, "percent_on_the_guest": 0}}}}}, "structure": {"host": {"relaxed_in": "r²SCAN+rVV10", "relaxed_by": "our DFT code", "cell": {"a": 6.141}, "sites": [["Pb", "4a", 0, 0, 0], ["Se", "4b", 0.5, 0.5, 0.5]], "starting_structure": "a measured one from the Crystallography Open Database"}, "defect_in_r²SCAN+rVV10": {"supercell_vectors_Å": [[9.211, 0.0, -9.211], [0.0, 9.211, -9.211], [9.211, 9.211, 0.0]], "the_16_nearest_atoms_from_the_guest_by_charge_Å": {"+3": [["Se", 1.24, 1.18, -1.25], ["Se", -1.24, -1.2, -1.24], ["Se", -1.25, 1.18, 1.24], ["Se", 1.24, -1.2, 1.24], ["Pb", -1.76, -1.82, 1.73], ["Pb", 1.74, -1.81, -1.76], ["Pb", 1.77, 1.78, 1.76], ["Pb", -1.78, 1.76, -1.79], ["Pb", -1.55, 4.55, 1.49], ["Pb", 1.5, 4.56, -1.56], ["Pb", -1.57, 1.5, 4.59], ["Pb", 4.6, 1.51, -1.58], ["Pb", 1.53, -4.61, 1.52], ["Pb", -4.62, 1.52, 1.54], ["Pb", 1.53, -1.59, 4.62], ["Pb", 1.55, 1.52, -4.63]], "+1": [["Se", 0.62, -1.86, 0.62], ["Se", 0.56, 0.55, -1.91], ["Se", -1.91, 0.55, 0.57], ["Pb", 1.44, 1.26, 1.44], ["Pb", -2.4, -2.49, 0.67], ["Pb", 0.66, -2.5, -2.4], ["Pb", -2.54, 0.62, -2.54], ["Se", 0.68, 3.97, 0.69], ["Se", -2.42, -2.44, -2.42], ["Se", 4.13, 0.67, 0.51], ["Se", 0.5, 0.67, 4.13], ["Pb", 0.65, 3.71, -2.29], ["Pb", -2.3, 3.71, 0.66], ["Pb", 3.71, 0.61, -2.41], ["Pb", -2.42, 0.62, 3.71], ["Pb", 3.86, -2.36, 0.66]]}}}, "notes": {"on all the methods": ["Charges from +3 to −3 were calculated, in a supercell of 54 atoms whose images lie 13.0 Å apart. There, at one mean-value k-point, away from Γ, VASP relaxed 127 defect structures with PBEsol, and then, with r²SCAN+rVV10, the best at each charge that the defect held. A relaxation stops, often at its first step in the second functional, once it is predicted to gain under 4 meV more in the first or 8 meV in the second (16 after its first step), and that gain is counted. One that runs out of steps may have up to 50 meV left. The size correction (after Kumagai and Oba) uses a static permittivity of over 200. Of the structures in PBEsol, 72 began from random places, at charges of +3, +2 and +1, and four of these came to no usable end. An earlier best structure at each such charge was also relaxed further in PBEsol, towards a tolerance of 0.2 meV. Where PBEsol left other forms near the best there, the lowest few were relaxed in r²SCAN+rVV10 too. Last, nine in PBEsol began from the best structure of a nearby charge. That stage found no clearly lower state that is counted. Since the first supercell's size can decide between close structures, three more of them, at charges of +3 and +1, were relaxed in r²SCAN+rVV10 in a larger one too. No clearly lower state came of that.", "Only its likeliest places and some random ones were calculated, so a lower one may have been missed.", "A guest that takes a host atom's site, and leaves that atom between the others, can count as this defect too, but the search often misses such forms. The values aren't compared with those of the two as separate defects, which may cost less.", "Only the nearest neighbours are listed, so longer bonds may be left out.", "Every value leaves out spin–orbit coupling, which in r²SCAN+rVV10 narrows the host's gap by 0.54 eV (95%).", "The host was relaxed with its symmetry kept. On a coarser k-mesh that both codes took, VASP's gap with the supercell's PAW files differs from our DFT code's in HSE06 by +0.020 eV (+2.7%), and in DD-RSH-CAM by +0.061 eV (+11.4%). The conduction-band bottom is set by our DFT code's gap, so depths below it from VASP's cells would change by as much against VASP's own.", "DD-RSH-CAM's share of exact exchange comes from the electronic permittivity in r²SCAN, and wasn't made self-consistent. Fitted to the screening in the random-phase approximation on r²SCAN's bands, its inverse range is 1.19 Å⁻¹.", "Spin–orbit coupling closes the host's gap in r²SCAN, or nearly does, and may invert its bands, so that gap's change may understate how far the edges move.", "The search can still miss a lower structure. In 91 settled defects of a random sample, twelve further random starting structures at each charge that they held lowered the least energy at some Fermi level by over 0.1 eV in 11, in r²SCAN's first supercell. The median of those falls was 0.4 eV (17% of the gap), and the largest 1.9 eV. Counting unstable charges too, 27 of 424 states fell by over 0.1 eV. This record's search had one more round than was tested there, and how often that still misses a structure wasn't measured.", "To scale any error here, 0.1 eV is 14% of this crystal's gap in HSE06. The tests and other runs of ours that the methods' notes cite mostly used earlier builds of the programs."], "on r²SCAN+rVV10": ["Aligned by the mean electrostatic potential, HSE06's valence-band top lies 0.12 eV below r²SCAN+rVV10's, and its conduction-band bottom 0.03 eV above r²SCAN+rVV10's, whose gap is 0.57 eV with the supercell's settings. Unless it is said below, a deep level stays put while those edges move, so its depth changes by that edge's shift.", "With r²SCAN+rVV10, VASP also relaxed the states that are stable or nearly so in a larger supercell, of 128 atoms whose images lie 17.4 Å apart, and corrected them likewise. That changed their energies by +0.14 eV at +3, +0.27 eV at +2 and +0.41 eV at +1. In that cell they and the perfect crystal were last relaxed with four k-points in place of one, which by itself changed their energies by up to 0.05 eV. The results include those changes, while the structures are the first cell's. Any other charge takes the change of the nearest one that was repeated. Counting from the valence-band top, the first cell alone gave (+3/+1) at 0.45 eV; (+1/0) shallow, under 0.01 eV from the conduction-band bottom by a hydrogen-like model. A still larger cell might move (+3/+1) and the formation energy by up to as much again, either way.", "The level (+3/+1) takes more than one electron at once, but there the charge +2 lies 0.01 eV higher, so near that a negative U isn't shown. The level (+1/0) is shallow: no deeper state of its electron was found by a search that began in PBEsol, and a hydrogen-like model with a calculated band mass of 0.17 free-electron masses binds it by under 0.01 eV.", "At a charge of +3, it has 4 Se at 2.12 Å. At a charge of +1, it has 3 Se at 2.06 Å and 1 Pb at 2.40 Å, and one Pb atom has moved 1.2 Å away from it.", "With the Fermi level at the valence-band top, the formation energy is 4.70 eV at a charge of −1, 5.60 eV at −2 and 6.57 eV at −3. By these runs those charges are never stable, and in a larger cell the defect may not keep them.", "The chemical potentials rest on energies at 0 K in r²SCAN+rVV10, by our DFT code, of the elements, the host and any competing phases, each relaxed within its symmetry and searched for lower magnetic states in small cells. Those phases were picked from lists of known and predicted crystals by earlier calculations and learned potentials' estimates, so one may have been missed. Unmeasured cells that seem to be only the host with a little of the guest weren't counted."], "on HSE06": ["Our DFT code then relaxed the perfect cell and eight of the defect's structures in HSE06, on the same lattice but without dispersion forces. The perfect cell's atoms hardly moved. The valence-band top is the perfect cell's highest level, moved by HSE06's step from its k-point to the true top, and the gap of 0.7 eV is HSE06's by our DFT code.", "At each structure's end our DFT code searched for a lower electronic state, with the net spin free. The atoms were held in that search, so it can miss a state that is lower only once they have moved. For the states that count it found none more than 0.03 eV lower.", "With r²SCAN+rVV10, VASP also relaxed the states that are stable or nearly so in a larger supercell, of 128 atoms whose images lie 17.4 Å apart, and corrected them likewise. That changed their energies by +0.14 eV at +3, +0.27 eV at +2 and +0.41 eV at +1. In that cell they and the perfect crystal were last relaxed with four k-points in place of one, which by itself changed their energies by up to 0.05 eV. HSE06 wasn't run in that cell, and its energies at those charges are given the same changes. A still larger cell might move a level by up to as much again, either way. Any other charge takes the change of the nearest one that was repeated.", "As the Fermi level rises through the gap, the defect's charge goes from +3 to +1, then 0. (+3/+1) lies 0.66 eV above the valence-band top and 0.06 eV below the conduction-band bottom. It takes more than one electron at once, but there the charge +2 lies 0.06 eV higher by a hydrogen-like estimate, so near that a negative U isn't shown. (+1/0) is shallow: no deeper state of its electron was found, and a hydrogen-like model with a calculated band mass of 0.17 free-electron masses binds it by under 0.01 eV. No negative state was found to be stable in the gap (though the crossing (+1/−1) lies only 0.38 eV inside the conduction band).", "Counting from the valence-band top, the study from r²SCAN+rVV10's energies, in the same gap, has (+3/+1) at 0.58 eV; (+1/0) shallow, under 0.01 eV from the conduction-band bottom by a hydrogen-like model.", "At a charge of +3, it has 4 Se at 2.10 Å. At a charge of +1, it has 3 Se at 2.06 Å and 1 Pb at 2.38 Å, and one Pb atom has moved 1.2 Å away from it.", "The defect's own relaxation in HSE06 gained 0.02 eV at +3, 0.02 eV at +2, 0.02 eV at +1, 0.02 eV at 0, 0.01 eV at −1, 0.02 eV at −2 and 0.01 eV at −3.", "These further numbers aren't settled. Another state at a charge of 0 isn't counted, since some of the charge is in a band. If it is counted, then by HSE06's own states, at +3, +2, +1, 0, −1, −2 and −3, (+1/0) lies 0.27 eV inside the conduction band. The energy of so spread an electron depends on the cell. At its one k-point, the perfect crystal's lowest empty level lies 0.36 eV above the conduction-band bottom, and the electron gains up to 0.08 eV by exchange with itself.", "A shallow level's depth isn't the hybrid's own, since the model takes the mass and permittivity that the study in r²SCAN used."], "on DD-RSH-CAM": ["Our DFT code then relaxed the perfect cell and eight of the defect's structures in DD-RSH-CAM, on the same lattice but without dispersion forces. The perfect cell's atoms hardly moved. The valence-band top is the perfect cell's highest level, moved by DD-RSH-CAM's step from its k-point to the true top, and the gap of 0.5 eV is DD-RSH-CAM's by our DFT code. DD-RSH-CAM's share of exact exchange falls from 100% at short range to 6% at long range, which is the inverse of the crystal's electronic permittivity, and is half way between at 0.4 Å.", "At each structure's end our DFT code searched for a lower electronic state, with the net spin free. The atoms were held in that search, so it can miss a state that is lower only once they have moved. For the states that count it found none more than 0.03 eV lower.", "With r²SCAN+rVV10, VASP also relaxed the states that are stable or nearly so in a larger supercell, of 128 atoms whose images lie 17.4 Å apart, and corrected them likewise. That changed their energies by +0.14 eV at +3, +0.27 eV at +2 and +0.41 eV at +1. In that cell they and the perfect crystal were last relaxed with four k-points in place of one, which by itself changed their energies by up to 0.05 eV. DD-RSH-CAM wasn't run in that cell, and its energies at those charges are given the same changes. A still larger cell might move a level by up to as much again, either way. Any other charge takes the change of the nearest one that was repeated.", "As the Fermi level rises through the gap, the defect's charge goes from +3 to +1, then 0. (+3/+1) lies 0.49 eV above the valence-band top and 0.04 eV below the conduction-band bottom. It takes more than one electron at once, but there the charge +2 lies 0.03 eV higher by a hydrogen-like estimate, so near that a negative U isn't shown. (+1/0) is shallow: no deeper state of its electron was found, and a hydrogen-like model with a calculated band mass of 0.17 free-electron masses binds it by under 0.01 eV. No negative state was found to be stable in the gap (though the crossing (+1/−1) lies only 0.44 eV inside the conduction band).", "Counting from the valence-band top, the study from r²SCAN+rVV10's energies, in HSE06's gap of 0.7 eV, has (+3/+1) at 0.58 eV; (+1/0) shallow, under 0.01 eV from the conduction-band bottom by a hydrogen-like model. That puts (+3/+1) 0.14 eV below HSE06's conduction-band bottom.", "At a charge of +3, it has 4 Se at 2.11 Å. At a charge of +1, it has 3 Se at 2.06 Å and 1 Pb at 2.40 Å, and one Pb atom has moved 1.2 Å away from it.", "The defect's own relaxation in DD-RSH-CAM gained 0.01 eV at +3, 0.01 eV at +2, 0.01 eV at +1, 0.01 eV at 0, 0.01 eV at −1, 0.02 eV at −2 and 0.01 eV at −3.", "These further numbers aren't settled. Another state at a charge of 0 isn't counted, since some of the charge is in a band. If it is counted, then by DD-RSH-CAM's own states, at +3, +2, +1, 0, −1, −2 and −3, (+1/0) lies 0.27 eV inside the conduction band. The energy of so spread an electron depends on the cell. At its one k-point, the perfect crystal's lowest empty level lies 0.36 eV above the conduction-band bottom, and the electron gains up to 0.10 eV by exchange with itself.", "A shallow level's depth isn't the hybrid's own, since the model takes the mass and permittivity that the study in r²SCAN used."]}, "run_times": ["HSE06 single point, with a search for lower states, in our DFT code (54 atoms): 208 s on 8 vCPUs (AMD EPYC).", "HSE06 relaxation, with a search for lower states, in our DFT code, 9 runs (54 to 55 atoms): 107 to 1,253 s each on 8 vCPUs (AMD EPYC, Intel Xeon).", "HSE06 band edges of the host in our DFT code (2 atoms): 6 s on 16 vCPUs (AMD EPYC).", "DD-RSH-CAM single point, with a search for lower states, in our DFT code (54 atoms): 393 s on 8 vCPUs (AMD EPYC).", "DD-RSH-CAM relaxation, with a search for lower states, in our DFT code, 9 runs (54 to 55 atoms): 129 to 2,390 s each on 8 vCPUs (AMD EPYC, Intel Xeon).", "DD-RSH-CAM band edges of the host in our DFT code (2 atoms): 6 s on 16 vCPUs (AMD EPYC).", "HSE06 single point of a reference in our DFT code (12 atoms): 18 s on 8 vCPUs (AMD EPYC).", "r²SCAN+rVV10 single point, with a search for lower states, in our DFT code, 3 runs (54 to 55 atoms): 60 to 117 s each on 8 vCPUs (AMD EPYC, Intel Xeon).", "r²SCAN+rVV10 single point of a reference in our DFT code (12 atoms): 3 s on 8 vCPUs (AMD EPYC)."]}